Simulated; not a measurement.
{"formula": "Ag2UO2(PO4)2", "space_group": "C2/m", "property": "relaxed structure and formation energy", "method": {"name": "r²SCAN", "program": "dft", "known_error": "On compounds of Pa to Cm in our tests, with or without rVV10, it missed over 50 measured formation enthalpies by 0.07 to 0.08 eV per atom and 147 volumes by 2.2% on average. Its competing phases and elements may have used any of our builds. Put on one zero, their energies agreed within 0.13 meV per atom in nine of ten, but about one magnetic run in fifty ended in another state."}, "notes": ["The values with spin–orbit coupling rest on a further run, with no atom moved and the spins started along c. All the others leave it out. With Pa to Cm we haven't tested the coupling's effect on the formation energy against measurement, and it can differ much between functionals and between programs.", "The hull is built from a list of measured and predicted phases of these elements, in the same method. Most of those were relaxed by a learned potential and then loosely by DFT, which in a few left the potential's cell as it was.", "In our tests the cohesive energies of 22 transition metals missed by 0.4 eV per atom on average, and a compound carries its elements' errors in proportion.", "In our tests the cohesive energies of Th to Cm missed by up to 1 eV per atom.", "A label such as O1 counts that element's sites, in the structure's order.", "Our list of phases has no other structure of this formula, so none was compared.", "Uranium has no stable isotope, so this crystal is radioactive.", "Its gap is called direct or indirect in the zone of the magnetic cell, which is twice as large as the crystal's primitive cell and folds its bands.", "r²SCAN can choose the wrong magnetic order, or give one to a crystal that really has none."], "caution": "Some of these results are doubtful; see the notes after them.", "structure": {"cell": {"a": 14.067, "b": 6.13, "c": 5.293, "beta": 105.11}, "sites": [["Ag", "4e", 0.25, 0.25, 0], ["U", "2c", 0, 0, 0.5], ["P", "4i", 0.3567, 0, 0.5736], ["O", "4i", 0.0849, 0, 0.8186], ["O", "4i", 0.2877, 0, 0.2895], ["O", "4i", 0.2891, 0, 0.7652], ["O", "8j", 0.0838, 0.2901, 0.3833]], "relaxed_in": "r²SCAN", "before_relaxation": {"source": "a guess, made by putting other elements into another crystal's structure, and relaxing or resizing it with learned potentials", "space_group": "C2/m", "cell": {"a": 14.446, "b": 6.021, "c": 5.278, "beta": 106.06}, "sites": [["Ag", "4e", 0.25, 0.25, 0], ["U", "2c", 0, 0, 0.5], ["P", "4i", 0.359, 0, 0.58], ["O", "4i", 0.088, 0, 0.8208], ["O", "4i", 0.2884, 0, 0.2975], ["O", "4i", 0.298, 0, 0.7801], ["O", "8j", 0.0824, 0.2876, 0.3815]]}}, "values": {"formation_energy_eV_per_atom": -2.046, "energy_above_hull_meV_per_atom": 0, "cohesive_energy_eV_per_atom": 5.14, "band_gap_eV": 0.73, "gap_is_direct": false, "least_direct_gap_eV": 0.87, "density_g_per_cm3": 5.09, "volume_Å3_per_atom": 14.69, "magnetic_order": "antiferromagnetic", "kind_of_order_is_decided_in_this_method": true, "net_moment_μB_per_formula_unit": 0.0, "formation_energy_with_spin_orbit_eV_per_atom": -2.054, "band_gap_with_spin_orbit_eV": 0.73, "dimensions_of_bonding": 3, "is_polar": false, "nearest_neighbours_Å": {"P–O": 1.52, "U–O": 1.79, "Ag–O": 2.13}, "neighbours": {"Ag": "6 O (4 at 2.13 and 2 at 2.74 Å)", "U": "6 O (2 at 1.79 and 4 at 2.31 Å, the nearest two 180° apart) [UO₆ octahedron, uneven bonds, angles 79 to 101°]", "P": "4 O (2 at 1.52 and 2 at 1.56 Å)", "O1": "1 U at 1.79 Å and 2 Ag at 2.74 Å", "O2 and O3": "1 P at 1.56 Å and 2 Ag at 2.13 Å", "O4": "1 P at 1.52 Å and 1 U at 2.31 Å"}, "shortest_distances_of_other_pairs_Å": {"Ag–Ag": 3.06}, "lowest_mixture_of_other_formulas": [{"formula": "U2O3(PO4)2", "space_group": "I4/mmm", "share_of_atoms": 0.5, "formation_energy_eV_per_atom": -2.841, "structure_is_from": "our own calculations"}, {"formula": "Ag2PO4", "space_group": "Fddd", "share_of_atoms": 0.467, "formation_energy_eV_per_atom": -1.335, "structure_is_by_analogy": true}, {"formula": "O2", "space_group": "C2/m", "share_of_atoms": 0.033, "formation_energy_eV_per_atom": -0.028, "structure_is_from": "the Materials Project"}], "energy_above_that_mixture_meV_per_atom": -2}, "notes_on_the_results": {"notes": ["DFT reaches this structure both by itself and after a learned potential has taken the relaxation's first steps. No distortion of lower symmetry was looked for, except any that an order of spins or orbitals brings, so the crystal may be unstable against one.", "Through its 6 O, Ag shares faces with 2 Ag, and corners with 2 U and 4 P. Through its 6 O, U shares corners with 4 Ag and 4 P. Through its 4 O, P shares corners with 4 Ag and 2 U.", "The formation energy is relative to fcc Ag, α-U, black P (measured enthalpies usually start from red P or else from white P, which lies higher) and O₂ molecules.", "Without a U, the gap in r²SCAN of a compound with moments on an open d shell can be several times too narrow."]}, "run_times": {"relaxation_and_ground_state": ["The learned potential PET-OMat, first guess at the structure, which DFT may not use (15 atoms): 12 s on 4 vCPUs (Intel Xeon).", "r²SCAN single point, 4 runs (15 atoms): from 9 s (84 k-points, light settings) to 19 s (48 k-points, spin-polarised) on 4 vCPUs (AMD EPYC), summing to 61 s.", "r²SCAN single point, 30 runs (spin-polarised): from 8 s (15 atoms, 100 k-points, light settings) to 59 s (30 atoms, 64 k-points, light settings) on 16 vCPUs (AMD EPYC), summing to 9.8 min.", "r²SCAN relaxation, 5 runs (spin-polarised): from 2.0 min (15 atoms, 84 k-points, 12 steps) to 18 min (30 atoms, 100 k-points, 20 steps) on 16 vCPUs (AMD EPYC), summing to 35 min.", "r²SCAN single point, 2 runs (30 atoms, spin-polarised): 25 s (24 k-points) and 41 s (60 k-points, light settings) on 16 vCPUs (AMD EPYC).", "r²SCAN single point with band energies, 3 runs (30 atoms, spin-polarised): from 30 s (30 k-points, bands at 11 k-points) to 64 s (120 k-points, bands at 105 k-points) on 16 vCPUs, summing to 2.6 min.", "r²SCAN+SOC single point with band energies (30 atoms, 30 k-points, bands at 11 k-points): 50 s on 16 vCPUs (AMD EPYC).", "Together these used 13 vCPU-hours."]}}